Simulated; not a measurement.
{"formula": "ScFe4Si2", "space_group": "Pnnm", "property": "surface energy and work function", "of": {"face": "(0 1 0)", "terminations": ["Fe, with Fe at 0.29 Å and Si at 0.63 Å beneath it as cut", "Sc, with Fe at 0.82 Å beneath it as cut"]}, "method": {"name": "r²SCAN on a slab", "program": "dft", "known_error": "In our r²SCAN tests on four faces of Fe and Ni, work functions were 0.25 to 1.0 eV too low, and Fe's mean surface energy matched measurement; other magnets' are untested."}, "notes": ["The slab was started in the crystal's magnetic order, and no other was tried at the face.", "The surface stress is rough: in our test on one face of a metal, it went from 0.8 to 1.9 N/m with the mesh and the thickness.", "The moments are sizes, for each element's outermost atoms, however deep those lie. Each is within a sphere whose radius is about 0.4 of its atom's shortest bond, so a change in that bond at the face changes the value by that alone.", "The cut breaks 23.9 Fe–Fe (2.43 to 2.78 Å), 23.9 Sc–Fe (2.95 to 3.26 Å), 11.9 Sc–Si (2.80 to 2.86 Å) and 8.0 Fe–Si (2.38 Å) bonds per nm², for the two new faces together.", "The slab's two sides differ, so its energy and stress are their means, and any pair of numbers is in the order of the terminations.", "The slab is bare and stoichiometric. A learned potential (PET-OMat) chose its cut and starting positions, from which r²SCAN relaxed it, with its middle held. A reconstruction may have been missed, and no other thickness was tried.", "The remaining notes are on the crystal's structure and ground state.", "r²SCAN puts the magnetic metals Cr, Fe and Co too low in energy beside many of their compounds, so one that has been made can seem unstable, most of all where that element is among its competing phases.", "r²SCAN can give a metal moments that are too large, or that the real one lacks, and can choose the wrong order."], "structure": {"cell": {"a": 6.451, "b": 7.336, "c": 3.899}, "sites": [["Sc", "2a", 0, 0, 0], ["Fe", "4g", 0.1512, 0.3887, 0], ["Fe", "4g", 0.423, 0.151, 0], ["Si", "4g", 0.2641, 0.697, 0]], "relaxed_in": "r²SCAN", "starting_structure": "a calculated one from the Materials Project", "slab": {"atoms": 28, "thickness_A": 14.7, "surface_cell": {"a": 3.9, "b": 6.45, "gamma": 90.0}}}, "values": {"mean_surface_energy_J_per_m2": 2.19, "work_function_eV": [4.19, 3.32], "mean_tensile_surface_stress_averaged_over_directions_N_per_m": 0.3, "outer_atoms_move_out_from_slab_middle_A": [{"Fe": -0.11}, {"Sc": -0.21}], "moment_within_spheres_of_topmost_atoms_μB": [{"Fe": 2.92}, {"Fe": 2.73}], "their_moment_within_spheres_in_the_crystal_μB": [{"Fe": 2.43}, {"Fe": 2.43}]}, "ground_state": {"method": "r²SCAN", "program": "dft", "energy_above_hull_meV_per_atom": 21, "magnetic_order": "antiferromagnetic"}, "notes_on_the_results": {"notes": ["Another cut of this face gives 2.18 J/m².", "The remaining notes are on the crystal's structure and ground state.", "The crystal's relaxation began in space group P4_2/mnm with 14 atoms in the primitive cell, and didn't keep that symmetry."]}, "run_times": {"this_property": ["The learned potential PET-OMat, first guess at the structure, which DFT may not use (14 atoms): 11 s on 4 vCPUs (AMD EPYC).", "The learned potential PET-OMat, screening and relaxations of candidate slabs, 3 runs (at most 96 atoms): from 58 s (1 face) to 3.3 min (14 faces) on 16 vCPUs, summing to 5.3 min.", "r²SCAN relaxation in a fixed cell, 5 runs (spin-polarised, cell with vacuum): from 2.0 min (28 atoms, 50 k-points, 6 steps) to 5.7 min (56 atoms, 30 k-points, 8 steps) on 16 vCPUs (AMD EPYC), summing to 18 min.", "r²SCAN single point, 10 runs (spin-polarised): from 48 s (14 atoms, 1,134 k-points) to 4.5 min (56 atoms, 70 k-points, cell with vacuum) on 16 vCPUs (AMD EPYC), summing to 23 min.", "Together these used 12 vCPU-hours.", "These runs were for 5 cuts of its faces together."]}}